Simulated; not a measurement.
{"formula": "CaCu2S2", "space_group": "P-3m1", "property": "band gap", "method": {"name": "HSE06, without phonons or spin–orbit coupling, but for the values that name the coupling", "program": "dft", "known_error": "In our tests on 80 compounds of Cu or Ag, HSE06 missed the measured gap by 0.35 eV on average, and was usually too narrow."}, "caution": "The crystal's structure or ground state is in some doubt; see the notes after the results.", "values": {"band_gap_eV": 2.42, "gap_type": "direct", "valence_top_at": "Γ", "conduction_bottom_at": "Γ", "least_direct_gap_eV": 2.42, "band_gap_with_spin_orbit_eV": 2.41}, "structure": {"cell": {"a": 3.894, "c": 6.505}, "sites": [["Ca", "1a", 0, 0, 0], ["Cu", "2d", "1/3", "2/3", 0.3743], ["S", "2d", "1/3", "2/3", 0.7412]], "relaxed_in": "r²SCAN", "starting_structure": "a measured one from the Crystallography Open Database"}, "ground_state": {"method": "r²SCAN", "program": "dft", "energy_above_hull_meV_per_atom": 17, "band_gap_eV": 1.62, "magnetic_order": "none"}, "notes_on_the_results": {"notes": ["The gap with spin–orbit coupling is HSE06's, less the 0.01 eV that the coupling takes from the gap in r²SCAN on this structure.", "The remaining notes are on the crystal's structure and ground state.", "Only estimates put some other structures of this formula higher, so one may still be lower. They rest partly on a stored DFT result in the DFT code's r²SCAN+rVV10, shifted by a fit to the scale of the DFT code's r²SCAN, and partly on a structure that a learned potential relaxed, and DFT didn't."]}, "run_times": {"this_property": ["HSE06 single point with band energies (5 atoms, 144 k-points, bands at 2 k-points): 20 s on 16 vCPUs (Intel Xeon).", "r²SCAN+SOC single point with band energies (5 atoms, 144 k-points, with a search for the band edges): 15 s on 16 vCPUs (Intel Xeon).", "Together these used 9.3 vCPU-minutes.", "Of these, the runs added for a study of the band edges with spin–orbit coupling used 4.0 vCPU-minutes."]}}